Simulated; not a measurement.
{"formula": "Hg2UCl5", "space_group": "I4/mmm", "property": "optical response and colour of a metal", "method": {"name": "r²SCAN+rVV10", "program": "dft", "known_error": "In our tests on 21 metals, its reflectance near 633 nm missed the measured one by 4 percentage points in the median, but by 19 to 28 in copper, TiN and AuAl₂, and in an earlier test by 38 in VN."}, "notes": ["The spectrum is that of independent particles, without local fields or spin–orbit coupling. The free electrons' damping isn't calculated, but taken as 0.1 eV. The transitions between bands are smeared by 0.1 eV, and their lifetimes, which would smooth peaks and dips, are left out.", "A reflectance is a flat surface's at normal incidence, and the colour is that of its mirror reflection in daylight. They and ε are means over polarisations. The film is free-standing and has that mean ε, and the sunlight is AM1.5G. The sphere is far smaller than the wavelength, and a value for a range is a mean over photon energy. The dip is the lowest clear local minimum from 390 to 750 nm, and its place is only rough.", "The lowest plasmon is taken as the first energy at which ε₁ rises through zero with an ε₂ under 2, or under 5 if that zero is sharp. The strongest peak of energy loss can lie far higher.", "The remaining notes are on the crystal's structure and ground state.", "A partly filled 5f shell has several states in r²SCAN, and a calculation can end in one that is up to 0.1 eV per atom above the lowest, with another gap and another ranking of the magnetic orders. In our tests against measurement, r²SCAN bound uranium's fluorides and chlorides too strongly, by 0.06 to 0.24 eV per atom, and most at its highest valences.", "The ground state's moments on uranium are the spins alone, without the orbital moments that spin–orbit coupling brings. The real moments on uranium, and their order, may be quite different, or they may vanish.", "r²SCAN+rVV10 can give a metal moments that are too large, or that the real one lacks, and can choose the wrong order."], "caution": "The crystal's structure or ground state is in some doubt; see the notes after the results.", "values": {"unscreened_plasma_energy_of_free_electrons_eV": 2.97, "least_unscreened_plasma_energy_over_polarisations_eV": 0.18, "polarisation_of_plasmon_and_onset": "along c", "lowest_plasmon_eV": 2.76, "interband_onset_eV": null, "width_of_clear_window_above_plasmon_eV": 0.63, "reflectance_percent": {"450 nm": 22, "550 nm": 39, "633 nm": 39, "650 nm": 39}, "permittivity_at_633_nm": {"ε1": 1.6, "ε2": 0.19}, "dip_in_reflectance": {"wavelength_nm": 410, "reflectance_percent": 11}, "interband_ε2": {"0.5 eV": 0.2, "0.75 eV": 0.03, "1 eV": 0.42, "1.25 eV": 0.28, "1.5 eV": 0.13, "2 eV": 0.07, "3 eV": 0.29, "5 eV": 1.3}, "colour_CIELAB": {"L*": 68, "a*": -8, "b*": 21, "C*": 22}, "sunlight_absorbed_by_an_opaque_piece_percent": 64, "daylight_through_a_10_nm_film_percent": 97, "width_of_hyperbolic_range_eV": 2.41, "absorption_of_a_small_sphere_in_water_um2_per_um3": {"400 to 700 nm": 23, "700 to 1350 nm": 1.6}, "mean_interband_ε2_from_800_to_2500_nm": 0.21}, "structure": {"cell": {"a": 9.548, "c": 5.47}, "sites": [["Hg", "4d", 0, 0.5, 0.25], ["U", "2a", 0, 0, 0], ["Cl", "2b", 0, 0, 0.5], ["Cl", "8h", 0.1865, 0.1865, 0]], "relaxed_in": "r²SCAN+rVV10", "starting_structure": "a calculated one from the Alexandria database"}, "ground_state": {"method": "r²SCAN+rVV10", "program": "dft", "energy_above_hull_meV_per_atom": 88, "magnetic_order": "ferromagnetic", "kind_of_order_is_decided_in_this_method": false}, "notes_on_the_results": {"notes": ["The free electrons' plasma energy is 2.97 eV (0.2 across c and 5.1 along c). The plasmon is given for light polarised along c, where the crystal conducts best. With the transitions between bands, the lowest plasmon lies at 2.76 eV, where that polarisation's ε₁ rises through zero and ε₂, with the free electrons' part, is 0.18. By axis, the lowest plasmons are: none under 8 eV across c and 2.76 eV along c.", "Up to 8 eV, the mean ε₂ of the transitions between bands has local peaks of 0.43 at 1.1 eV, 2.5 at 3.5 eV and 4.9 at 5.8 eV. For light polarised along c, the ε₂ of the transitions between bands is already over 1 at 0.3 eV, the lowest energy that is looked at, so no onset is given. But it falls under 1 higher up. Counting only energies below 5 eV, it stays there longest from 0.47 eV, and that stretch ends at 3.40 eV. It stays under 1 from the plasmon up to 3.40 eV, which is a clear window of 0.63 eV.", "At 633 nm, by axis, ε is 4.5 + 0.07i across c and −4.2 + 0.45i along c. Depending on the polarisation, it reflects 13% across c and 92% along c, a contrast of 79 points.", "Between 0.5 and 5 eV, a small sphere of it in water absorbs with its most prominent peak at 2.05 eV, where its cross-section for each volume is 188 μm² per μm³ and ε is −3.5 + 0.39i for the polarisation that absorbs most. The sphere's plasmon needs ε₁ near −3.5 and a small ε₂.", "From 0.3 eV, the lowest energy that is looked at, to 2.71 eV the crystal is hyperbolic: ε₁ is negative for one polarisation and positive for another, and in both larger in size than ε₂. The loss matters least at 1.68 eV, where ε is 4.4 + 0.06i across c and −7.0 + 0.70i along c. Its upper end is set by the negative ε₁, and just beyond it ε is −0.16 + 0.19i along c.", "These are the figures of the magnetic order that is given, and can change much with that order. The plasma energy and colour can be far off if the moments are false. Correlation, which makes the electrons of a narrow f band heavier, is left out, so the real plasma energies are probably lower. Local fields would change ε most for light polarised perpendicular to its chains. Its free electrons move almost only along one direction. Such a metal often opens a gap by a Peierls distortion, which needs a larger cell or less symmetry than the relaxation allows. r²SCAN+rVV10 misplaces the f levels of uranium, so the transitions from or to them are unreliable.", "The remaining notes are on the crystal's structure and ground state.", "The magnetic order is undecided, since the lowest states are too close to rank with confidence.", "r²SCAN puts the filled 5f levels of uranium too high and the empty ones too low, which can close a gap, and then makes its magnetic order unreliable. Such salts are usually insulators, so the real crystal may well have a gap."]}, "run_times": {"this_property": ["r²SCAN+rVV10 single point with independent-particle optics (8 atoms, 360 k-points, 80 empty bands, k·p interpolation between the k-points, spin-polarised): 11 min on 16 vCPUs (Intel Xeon)."]}}